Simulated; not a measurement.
{"formula": "V2NiGe", "space_group": "P2_1/m", "property": "relaxed structure and formation energy", "method": {"name": "r²SCAN", "program": "dft", "known_error": "On magnetic metals in our tests, it missed measured formation enthalpies by 0.08 eV per atom and volumes by 2% on average. Its competing phases and elements may have used any of our builds. Put on one zero, their energies agreed within 0.13 meV per atom in nine of ten, but about one magnetic run in fifty ended in another state."}, "notes": ["A learned potential took the relaxation's first steps, and DFT finished it. No distortion of lower symmetry was looked for, except any that an order of spins or orbitals brings, so the crystal may be unstable against one.", "The hull is built from a list of measured and predicted phases of these elements, in the same method. Most of those were relaxed by a learned potential and then loosely by DFT, which in a few left the potential's cell as it was.", "In our tests the cohesive energies of 22 transition metals missed by 0.4 eV per atom on average, and a compound carries its elements' errors in proportion.", "The states at the Fermi level are averaged over about 0.1 eV.", "A label such as V1 counts that element's sites, in the structure's order.", "The formation energy is relative to bcc V, ferromagnetic fcc Ni and diamond Ge.", "r²SCAN can give a metal moments that are too large, or that the real one lacks, and can choose the wrong order."], "caution": "Some of these results are doubtful; see the notes after them.", "structure": {"cell": {"a": 5.176, "b": 4.164, "c": 5.191, "beta": 114.54}, "sites": [["V", "2e", 0.1288, 0.25, 0.3536], ["V", "2e", 0.6353, 0.25, 0.3534], ["Ni", "2e", 0.1754, 0.25, 0.8562], ["Ge", "2e", 0.6765, 0.25, 0.8556]], "relaxed_in": "r²SCAN", "before_relaxation": {"source": "a calculated one from the Alexandria database", "space_group": "P2_1/m", "cell": {"a": 5.176, "b": 4.177, "c": 5.221, "beta": 114.18}, "sites": [["V", "2e", 0.125, 0.25, 0.3548], ["V", "2e", 0.6327, 0.25, 0.3558], ["Ni", "2e", 0.1758, 0.25, 0.8559], ["Ge", "2e", 0.6781, 0.25, 0.8577]]}}, "values": {"formation_energy_eV_per_atom": -0.331, "energy_above_hull_meV_per_atom": 36, "cohesive_energy_eV_per_atom": 4.8, "band_gap_eV": 0.0, "states_at_fermi_level_per_eV_per_atom": 0.57, "unenhanced_sommerfeld_coefficient_mJ_per_K2_per_mol_of_atoms": 1.35, "density_g_per_cm3": 7.61, "volume_Å3_per_atom": 12.72, "magnetic_order": "antiferromagnetic", "kind_of_order_is_decided_in_this_method": false, "net_moment_μB_per_formula_unit": 0.0, "dimensions_of_bonding": 3, "is_polar": false, "nearest_neighbours_Å": {"Ni–Ge": 2.49, "V–Ni": 2.52, "V–Ge": 2.53}, "neighbours": {"V1": "4 Ni (1 at 2.52, 2 at 2.56 and 1 at 2.69 Å), 6 V (4 at 2.55 to 2.62 and 2 at 3.18 Å) and 4 Ge (1 at 2.67, 2 at 2.73 and 1 at 2.95 Å)", "V2": "4 Ge (1 at 2.53, 2 at 2.58 and 1 at 2.68 Å), 6 V (4 at 2.55 to 2.62 and 2 at 3.22 Å) and 4 Ni (1 at 2.69, 2 at 2.71 and 1 at 2.93 Å)", "Ni": "4 Ge (2 at 2.49, 1 at 2.58 and 1 at 2.60 Å) and 8 V at 2.52 to 2.93 Å [anticuboctahedron]", "Ge": "4 Ni (2 at 2.49, 1 at 2.58 and 1 at 2.60 Å) and 8 V at 2.53 to 2.95 Å [anticuboctahedron]"}, "shortest_distances_of_other_pairs_Å": {"Ni–Ni": 3.48, "Ge–Ge": 3.49}, "lowest_mixture_of_other_formulas": [{"formula": "V3Ge", "space_group": "Pm-3n", "share_of_atoms": 0.429, "formation_energy_eV_per_atom": -0.384, "structure_is_from": "the Materials Project"}, {"formula": "VNiGe", "space_group": "Pnma", "share_of_atoms": 0.429, "formation_energy_eV_per_atom": -0.398, "structure_is_from": "the Materials Project"}, {"formula": "VNi3", "space_group": "I4/mmm", "share_of_atoms": 0.143, "formation_energy_eV_per_atom": -0.223, "structure_is_from": "the Materials Project"}], "energy_above_that_mixture_meV_per_atom": 36}, "notes_on_the_results": {"notes": ["Another structure of this formula, one built by analogy with a form of V₂FeGe, in space group Ama2, lies 87 meV per atom above the crystal.", "The magnetic order is undecided, since the lowest states are too close to rank with confidence."]}, "run_times": {"relaxation_and_ground_state": ["The learned potential PET-OMat, first guess at the structure, which DFT may not use (8 atoms): 9 s on 4 vCPUs (Intel Xeon).", "r²SCAN single point (8 atoms, 100 k-points, spin-polarised): 58 s on 4 vCPUs (Intel Xeon).", "r²SCAN relaxation, 2 runs (spin-polarised): 15 s (8 atoms, 360 k-points, 7 steps) and 34 s (16 atoms, 432 k-points, 5 steps) on 16 vCPUs (AMD EPYC).", "r²SCAN single point, 13 runs (8 atoms, light settings): from 13 s (336 k-points, spin-polarised) to 40 s (320 k-points, spin-polarised) on 4 vCPUs, summing to 5.4 min.", "r²SCAN single point, 22 runs (spin-polarised): from 10 s to 38 s (both of those: 16 atoms, 168 k-points, light settings) on 16 vCPUs, summing to 7.4 min.", "r²SCAN single point with band energies (16 atoms, 432 k-points, bands at 333 k-points, spin-polarised): 66 s on 16 vCPUs (AMD EPYC).", "Together these used 2.9 vCPU-hours."]}}